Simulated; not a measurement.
{"formula": "ZrTi5", "space_group": "C2/c", "property": "magnetic moments under pressure", "method": {"name": "r²SCAN, from cells of slightly less and more volume with the shape and atoms relaxed, at 0 K", "program": "dft", "known_error": "In our tests of r²SCAN on three strongly magnetic metals, the net moment's fall with pressure was within 12% of the measured one in two of them, but three times too small in YFe₂, and in 29 crystals whose d ln m/d ln V was 1 or more, another meta-GGA found no magnetic order in half, and typically differed by a factor of two in the rest."}, "caution": "The crystal's structure or ground state is in some doubt; see the notes after the results.", "structure": {"cell": {"a": 7.397, "b": 8.142, "c": 7.373, "beta": 100.89}, "sites": [["Zr", "4e", 0, 0.0836, 0.25], ["Ti", "4e", 0, 0.423, 0.25], ["Ti", "8f", 0.1244, 0.2522, 0.6261], ["Ti", "8f", 0.2391, 0.4136, 1.0018]], "relaxed_in": "r²SCAN", "starting_structure": "a calculated one from the Open Quantum Materials Database"}, "values": {"log_moment_slope_with_log_volume": 5.0, "hydrostatic_bulk_modulus_GPa": 99.5}, "ground_state": {"method": "r²SCAN", "program": "dft", "energy_above_hull_meV_per_atom": 28, "magnetic_order": "ferrimagnetic", "kind_of_order_is_decided_in_this_method": false}, "notes_on_the_results": {"notes": ["With 2% less and more volume (steps of 0.02 in ln V), and the shape and atoms relaxed, in the same magnetic order, the pressure changes by +2.06 and −1.92 GPa, which is a bulk modulus of 99.5 GPa. Each 1% of volume changes a by 0.29%, b by 0.39% and c by 0.29%, and the angles too.", "The integral of the spin density's size, which is 0.56 μB per atom, changes by −10.36% when squeezed and by +9.65% when stretched, so d ln m/d ln V is 5.00. The net moment changes by −0.057 and +0.051 μB per formula unit.", "The remaining notes are on the crystal's structure and ground state.", "The magnetic order is undecided, since the lowest states are too close to rank with confidence. DFT often gives a metal weak moments that the real one lacks, so this one's may not be real."]}, "run_times": {"this_property": ["r²SCAN relaxation in a fixed cell, 7 runs (12 atoms, 432 k-points, spin-polarised): from 59 s (2 steps) to 1.9 min (3 steps) on 16 vCPUs (Intel Xeon), summing to 11 min."]}}